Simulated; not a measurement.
{"formula": "LiCl", "space_group": "Fm-3m", "property": "the elastic constants, and the bulk, shear and Young's moduli, in a hybrid", "method": {"name": "small strains in a hybrid, starting from the crystal as relaxed in PBE0", "program": "dft", "run_in": "PBE0", "as_run": ["The DFT code strained the relaxed crystal in PBE0. Its stresses are corrected for a coarse k-mesh by runs of r²SCAN."], "in_general": "The crystal is strained slightly along each independent direction, in the hybrid that relaxed it and its own magnetic order. Each cell's atoms are relaxed on a coarse k-mesh, and r²SCAN's change of stress on a fine one corrects for that, except in a magnetic or correlated insulator, or where a strain nearly closes r²SCAN's gap. The moduli are Hill's means at 0 K. The DFT code relaxes the crystal and each strained cell's atoms, and gives the stresses. Our own scripts combine them and fit the constants."}, "notes": ["The DFT code strained the relaxed crystal in PBE0. Its stresses are corrected for a coarse k-mesh by runs of r²SCAN."], "values": {"bulk_modulus_in_GPa": 34, "shear_modulus_in_GPa": 22, "Young's_modulus_in_GPa": 55}, "structure": {"cell": {"a": 5.113}, "sites": [["Li", "4a", 0, 0, 0], ["Cl", "4b", 0.5, 0.5, 0.5]], "relaxed_in": "PBE0", "starting_structure": "a measured one from the Crystallography Open Database"}, "notes_on_the_results": {"notes": ["Elastic constants in GPa (atoms relaxed under strains of about 1%): C₁₁ = 56.4, C₁₂ = 22.5, C₄₄ = 26.7.", "A polycrystal, by Hill's mean: bulk modulus 33.8 GPa, shear modulus 22.2 GPa, Young's modulus 54.7 GPa, Poisson's ratio 0.23.", "Held at the hybrid's lattice and not its own, and with its atoms relaxed, r²SCAN gives a bulk modulus of 34.8 GPa and a shear modulus of 23.9 GPa."]}, "run_times": {"this_calculation": ["r²SCAN relaxation in a fixed cell for the elastic constants, 3 runs (2 atoms, 8×8×8 k-mesh, 1 step): 2 to 5 s each on 4 vCPUs (Intel Xeon), summing to 10 s.", "PBE0 relaxation in a fixed cell for the elastic constants, 2 runs (2 atoms, 5×5×5 k-mesh, 1 step): 5 s each on 16 vCPUs (AMD EPYC).", "r²SCAN single point for the elastic constants, 4 runs (2 atoms): from 2 s (5×5×5 k-mesh) to 5 s (8×8×8 k-mesh) on 4 vCPUs (Intel Xeon), summing to 12 s.", "Together these used 4.1 vCPU-minutes."]}}